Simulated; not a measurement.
{"material": "amorphous SiO₂/largely crystalline HfO₂ with an oxide layer of 75% Al and 25% Te", "family": "dipole layers between amorphous silica and largely crystalline hafnia", "design": {"dopant": "Al", "codopant": "Te", "share": 25}, "added_cations_1e14_per_cm2": {"Al": 5.44, "Te": 1.81}, "method": "Learned potentials made this structure. NEP89 quenched the two films, and PET-MAD relaxed them, and then, with every mass set to 25 u, melted the middle of the stack at 5000 K, held it at 3200 K for 4.5 ps, cooled it to 1400 K in 9 ps and then to 100 K, and relaxed it. r²SCAN at 500 eV (PAW, Γ point, dipole correction) then relaxed it for up to 12 steps, towards 0.12 eV/Å. Atoms tagged 0 stayed where the potentials put them, and those tagged 2 moved as one body. The undoped stacks' and crystalline oxides' values were calculated beforehand in the DFT code, with the same PAW files. A threshold shift is the vacuum step of a blank, which is the same stack with a layer of HfO₂, less this stack's.", "check_against_measurements": "This method missed its check: for six elements, differences between mean shifts were 0.32 V off, where 0.25 was allowed and predicting no change gives 0.44. That supports a large change's direction, and not its size. The other quantities are unchecked. Measured with Al alone, in other stacks: +40 mV for each 10¹⁴/cm² (Suarez-Segovia et al., IEEE Electron Device Letters), and +0.12 V for 0.56 nm of its oxide (Zheng et al., IEEE Transactions on Electron Devices, 2022). No measured shift was compared for Te.", "limits": "There is no silicon channel, gate metal or fixed charge, and the layer was put at the interface by hand. The potentials have no explicit long-range electrostatics. PET-MAD's energies favour large dipoles more than r²SCAN's do, so it probably exaggerates differences between layers. The slab's free faces can set its gap. The melt's height is fixed by an assumed volume for each oxide, which the added thickness mostly repeats.", "note": "This is one small glass. Its step scatters from glass to glass by 0.6 to 1.2 V, depending on the layer, so only the mean of many is a prediction. A state's shares are as the DFT code divides it among the atoms, and another division would give other shares.", "zero_of_the_shifts": "The blank only adds HfO₂ to HfO₂, which should shift nothing, yet its vacuum step lies 0.26 ± 0.05 V from that of the stack with no layer, for an unknown cause. So the zero of these shifts is unsure by about that much, and those from the blank were mostly more negative than the measured ones. This layer's mean shift is negative from the blank and positive from the stack with no layer, so the calculation doesn't show which way it moves a threshold.", "threshold_shift_of_all_cells_V": {"mean": -0.056, "standard_error": 0.079, "cells": 127, "mean_from_the_stack_with_no_layer": 0.21}, "r2SCAN": {"vacuum_step_hafnia_less_silica_eV": -3.058, "slab_gap_eV": 2.764, "highest_filled_state_shares": {"O": 0.95, "Si": 0.03, "Hf": 0.0, "Al": 0.01, "Te": 0.0}, "lowest_empty_state_shares": {"O": 0.43, "Si": 0.01, "Hf": 0.07, "Al": 0.01, "Te": 0.48}, "threshold_shift_V": 2.032, "largest_force_left_eV_per_angstrom": 0.605, "dopants": {"Al": {"effective_coordination_number": 4.21, "oxygen_bond_angstrom": 1.787, "share_of_its_oxygens_on_Si": 0.45, "share_of_its_oxygens_on_Hf": 0.41}, "Te": {"effective_coordination_number": 2.93, "oxygen_bond_angstrom": 1.891, "share_of_its_oxygens_on_Si": 0.0, "share_of_its_oxygens_on_Hf": 0.67}}, "Si_O_Si_bridges": 41, "oxygens_on_one_Si": 14, "O_O_bonds": 0}, "structure_from_the_learned_potentials": {"cell_angstrom": [10.5, 10.5, 29.0], "elements": "O Si O Si O O O O O O Si O Si O O O O Si O Si O O O Si O O Si O O O O Si Si Si O O Si O Si O O O O O O O Si Si Si O Si O Si Si O Si O O O O Si O Si Si O O O O O O Si O O Hf O O O O O O O Hf O O Hf O O Hf Hf Hf Hf O O O O O Hf O O O O O Hf O Hf Hf Hf O Hf O Hf Hf O O O Hf O Hf Hf O O O O Hf O O O O O O Hf O O Hf O O Hf O O Hf Hf O O O O O Al O Al Al Al O O Al O Te O O O O O O Te O Al", "tags": "100011000101101101011011100110011111000111001110001001111000010000000100112112122211122211122211212112212121122112112112212212222112221121122211111111111111111111111", "positions_angstrom": [[1.568, 3.439, 10.105], [8.499, 0.38, 6.579], [6.005, 5.307, 8.171], [9.253, 5.872, 7.114], [8.14, 4.372, 12.856], [6.83, 3.738, 10.177], [2.183, 1.842, 8.36], [8.112, 10.235, 8.022], [0.698, 2.908, 6.439], [6.132, 9.199, 9.68], [9.8, 2.844, 7.286], [9.366, 5.378, 10.651], [0.999, 2.039, 9.501], [5.594, 0.103, 7.552], [3.008, 3.608, 12.254], [9.402, 0.953, 13.022], [1.512, 9.627, 8.028], [6.854, 8.562, 11.016], [10.091, 1.973, 8.623], [8.942, 6.797, 9.997], [4.305, 3.855, 9.853], [7.318, 10.379, 5.567], [6.93, 1.195, 9.703], [2.94, 4.13, 10.713], [5.939, 8.193, 12.247], [7.854, 5.862, 6.281], [1.434, 7.113, 6.264], [0.518, 9.53, 12.415], [2.669, 8.233, 10.036], [1.994, 0.681, 5.999], [9.397, 4.352, 7.652], [10.392, 8.095, 12.064], [0.346, 0.624, 12.278], [8.896, 7.603, 14.717], [9.214, 7.684, 13.132], [3.525, 7.375, 12.521], [5.011, 2.874, 6.364], [5.503, 6.865, 6.064], [4.252, 7.87, 6.071], [7.445, 7.156, 10.453], [1.104, 7.054, 12.044], [0.696, 1.003, 10.714], [9.069, 6.907, 8.377], [4.816, 9.271, 5.356], [9.838, 8.026, 10.549], [2.761, 5.717, 10.564], [9.329, 4.174, 11.756], [2.5, 8.381, 8.42], [2.096, 2.129, 6.755], [8.59, 2.023, 6.556], [2.547, 7.133, 11.294], [5.71, 4.23, 5.783], [5.738, 3.947, 9.047], [10.48, 6.385, 16.708], [8.175, 8.949, 15.283], [7.422, 2.332, 10.724], [10.353, 7.226, 15.356], [1.685, 7.072, 7.884], [0.053, 6.23, 6.146], [9.991, 10.393, 6.273], [1.025, 9.971, 6.498], [7.995, 6.421, 15.335], [6.66, 10.376, 8.734], [6.28, 5.552, 6.57], [3.852, 8.416, 7.538], [5.303, 1.534, 5.482], [3.381, 3.003, 6.33], [5.571, 2.79, 7.908], [1.128, 8.597, 5.67], [8.968, 2.766, 10.945], [5.718, 0.02, 5.929], [2.946, 6.941, 5.579], [1.304, 2.687, 19.703], [6.582, 1.494, 19.44], [6.554, 9.312, 21.825], [4.829, 0.175, 19.816], [8.297, 8.037, 19.257], [6.552, 4.065, 21.826], [9.347, 5.52, 17.634], [8.305, 3.739, 23.637], [8.304, 8.99, 23.638], [4.802, 5.179, 22.12], [1.353, 7.949, 19.939], [1.32, 0.171, 19.971], [10.129, 1.53, 19.406], [10.053, 9.313, 21.821], [1.311, 1.297, 23.584], [8.303, 10.428, 22.111], [1.616, 4.08, 18.124], [3.074, 1.504, 19.503], [7.899, 3.94, 17.239], [10.056, 1.338, 21.63], [4.805, 1.297, 23.584], [3.051, 4.066, 21.827], [5.253, 2.289, 14.626], [4.945, 7.965, 19.576], [4.805, 10.427, 22.112], [6.518, 10.358, 14.023], [1.302, 3.737, 23.644], [9.966, 10.294, 18.156], [6.288, 2.783, 17.816], [6.554, 6.589, 21.635], [3.053, 7.843, 23.216], [4.922, 5.449, 20.023], [3.053, 2.59, 23.212], [6.485, 3.855, 13.731], [10.054, 2.592, 23.212], [3.037, 8.145, 17.937], [1.359, 9.262, 18.459], [1.299, 8.99, 23.638], [1.303, 5.177, 22.119], [9.968, 6.638, 19.54], [3.274, 5.367, 18.146], [3.056, 1.343, 21.624], [8.497, 2.655, 18.893], [3.134, 6.838, 19.505], [4.799, 3.737, 23.64], [6.63, 6.782, 19.486], [4.759, 9.391, 18.076], [10.057, 4.062, 21.825], [8.296, 1.3, 23.582], [1.15, 5.384, 19.737], [1.31, 6.549, 23.588], [1.302, 10.429, 22.111], [6.438, 5.498, 17.878], [3.058, 6.593, 21.632], [3.052, 9.317, 21.83], [10.053, 6.589, 21.634], [8.305, 6.549, 23.59], [6.489, 4.504, 15.686], [4.838, 4.075, 18.48], [6.552, 1.339, 21.626], [4.805, 8.986, 23.638], [6.554, 7.841, 23.216], [5.002, 10.055, 15.944], [1.149, 5.324, 16.65], [10.054, 7.845, 23.214], [8.275, 5.558, 20.032], [4.845, 2.681, 19.907], [6.552, 2.592, 23.21], [8.305, 5.179, 22.117], [4.804, 6.546, 23.594], [2.969, 0.093, 18.025], [8.338, 0.315, 20.038], [1.438, 1.398, 13.18], [5.416, 5.258, 13.115], [8.334, 9.683, 18.633], [6.76, 10.377, 18.14], [6.405, 8.906, 15.44], [7.757, 0.409, 12.763], [6.394, 6.345, 16.061], [0.157, 7.605, 17.812], [1.215, 3.247, 14.959], [1.57, 3.163, 13.134], [3.238, 2.878, 17.934], [10.477, 2.0, 15.561], [6.156, 7.979, 17.128], [5.563, 7.412, 14.808], [0.369, 2.432, 17.432], [7.858, 9.722, 11.541], [8.836, 2.994, 15.742], [0.203, 3.987, 12.516], [4.748, 0.566, 14.27], [6.863, 1.933, 12.251], [5.083, 6.981, 13.112]]}, "structure_after_r2SCAN": {"cell_angstrom": [10.5, 10.5, 29.0], "elements": "O Si O Si O O O O O O Si O Si O O O O Si O Si O O O Si O O Si O O O O Si Si Si O O Si O Si O O O O O O O Si Si Si O Si O Si Si O Si O O O O Si O Si Si O O O O O O Si O O Hf O O O O O O O Hf O O Hf O O Hf Hf Hf Hf O O O O O Hf O O O O O Hf O Hf Hf Hf O Hf O Hf Hf O O O Hf O Hf Hf O O O O Hf O O O O O O Hf O O Hf O O Hf O O Hf Hf O O O O O Al O Al Al Al O O Al O Te O O O O O O Te O Al", "tags": "100011000101101101011011100110011111000111001110001001111000010000000100112112122211122211122211212112212121122112112112212212222112221121122211111111111111111111111", "positions_angstrom": [[1.557, 3.563, 10.004], [8.499, 0.38, 6.579], [6.005, 5.307, 8.171], [9.253, 5.872, 7.114], [8.301, 4.337, 12.94], [6.765, 3.729, 10.24], [2.183, 1.842, 8.36], [8.112, 10.235, 8.022], [0.698, 2.908, 6.439], [6.262, 9.191, 9.724], [9.8, 2.844, 7.286], [9.398, 5.314, 10.636], [1.023, 2.111, 9.458], [5.594, 0.103, 7.552], [3.198, 3.757, 12.057], [9.81, 1.093, 13.027], [1.512, 9.627, 8.028], [7.139, 8.74, 11.026], [10.091, 1.973, 8.623], [9.088, 6.778, 10.005], [4.267, 3.889, 9.686], [7.318, 10.379, 5.567], [6.882, 1.212, 9.681], [2.965, 4.247, 10.537], [6.253, 8.613, 12.345], [7.854, 5.862, 6.281], [1.434, 7.113, 6.264], [0.731, 9.56, 12.349], [2.764, 8.339, 10.022], [1.994, 0.681, 5.999], [9.397, 4.352, 7.652], [10.71, 8.077, 11.992], [0.678, 0.666, 12.249], [9.524, 7.517, 14.62], [9.522, 7.563, 13.01], [3.958, 7.472, 12.319], [5.011, 2.874, 6.364], [5.503, 6.865, 6.064], [4.252, 7.87, 6.071], [7.671, 7.26, 10.624], [1.473, 7.118, 12.15], [0.876, 1.081, 10.691], [9.069, 6.907, 8.377], [4.816, 9.271, 5.356], [10.17, 7.886, 10.486], [2.86, 5.84, 10.423], [9.4, 4.111, 11.74], [2.5, 8.381, 8.42], [2.096, 2.129, 6.755], [8.59, 2.023, 6.556], [2.822, 7.219, 11.24], [5.71, 4.23, 5.783], [5.738, 3.947, 9.047], [11.696, 6.788, 16.322], [8.879, 8.861, 15.226], [7.386, 2.319, 10.707], [11.08, 7.316, 14.978], [1.685, 7.072, 7.884], [0.053, 6.23, 6.146], [9.991, 10.393, 6.273], [1.025, 9.971, 6.498], [8.744, 6.274, 15.368], [6.66, 10.376, 8.734], [6.28, 5.552, 6.57], [3.852, 8.416, 7.538], [5.303, 1.534, 5.482], [3.381, 3.003, 6.33], [5.571, 2.79, 7.908], [1.128, 8.597, 5.67], [8.938, 2.726, 10.937], [5.718, 0.02, 5.929], [2.946, 6.941, 5.579], [2.397, 3.255, 19.352], [7.618, 1.969, 19.063], [7.652, 9.876, 21.435], [5.908, 0.712, 19.487], [9.391, 8.547, 18.815], [7.65, 4.629, 21.437], [10.765, 5.859, 17.406], [9.402, 4.303, 23.248], [9.402, 9.554, 23.248], [5.9, 5.743, 21.73], [2.32, 8.507, 19.58], [2.38, 0.723, 19.598], [11.227, 2.072, 19.071], [11.151, 9.877, 21.432], [2.408, 1.861, 23.195], [9.4, 10.992, 21.722], [2.673, 4.62, 17.722], [4.128, 2.074, 19.114], [9.092, 4.513, 17.146], [11.154, 1.902, 21.241], [5.902, 1.861, 23.194], [4.148, 4.63, 21.437], [5.693, 2.363, 14.666], [5.959, 8.509, 19.362], [5.902, 10.991, 21.723], [7.302, 10.555, 14.041], [2.399, 4.301, 23.255], [11.025, 10.804, 17.752], [7.507, 3.226, 17.493], [7.651, 7.153, 21.246], [4.15, 8.407, 22.827], [5.982, 5.954, 19.606], [4.15, 3.154, 22.822], [6.616, 4.095, 13.855], [11.151, 3.156, 22.823], [4.067, 8.633, 17.642], [2.409, 9.786, 18.094], [2.396, 9.554, 23.249], [2.401, 5.741, 21.73], [11.073, 7.203, 19.148], [4.351, 5.867, 17.761], [4.153, 1.907, 21.235], [9.652, 3.316, 18.711], [4.188, 7.298, 19.145], [5.897, 4.301, 23.251], [7.647, 7.332, 19.121], [5.748, 9.862, 17.828], [11.154, 4.626, 21.436], [9.394, 1.864, 23.192], [2.32, 5.957, 19.378], [2.407, 7.113, 23.199], [2.4, 10.993, 21.722], [7.606, 5.892, 17.687], [4.156, 7.157, 21.243], [4.149, 9.881, 21.44], [11.15, 7.153, 21.245], [9.403, 7.113, 23.201], [6.486, 4.926, 15.751], [5.912, 4.539, 17.918], [7.649, 1.903, 21.236], [5.902, 9.55, 23.248], [7.652, 8.405, 22.827], [5.651, 10.167, 15.683], [2.424, 5.824, 16.142], [11.151, 8.409, 22.824], [9.382, 6.133, 19.655], [5.905, 3.194, 19.422], [7.649, 3.156, 22.82], [9.403, 5.743, 21.728], [5.901, 7.11, 23.205], [4.024, 0.604, 17.709], [9.407, 0.832, 19.626], [1.817, 1.453, 13.096], [5.687, 5.483, 13.051], [9.401, 10.194, 18.218], [7.788, 10.809, 17.748], [7.142, 9.113, 15.253], [8.247, 0.55, 12.601], [7.075, 6.612, 15.973], [1.33, 8.085, 17.32], [1.802, 3.552, 14.676], [1.828, 3.244, 12.923], [4.238, 3.375, 17.497], [11.179, 2.301, 15.424], [6.97, 8.244, 16.988], [6.321, 7.6, 14.666], [1.352, 2.882, 17.155], [8.263, 9.857, 11.371], [9.645, 3.404, 15.6], [0.32, 3.876, 12.406], [5.482, 0.677, 14.006], [6.963, 1.83, 12.251], [5.488, 7.219, 13.054]]}, "run_times": ["melt and quench of 2 cells with the learned potential PET-MAD, 64 runs (165 atoms): 1,908 to 4,987 s each on 4 vCPUs (AMD EPYC, Intel Xeon).", "r²SCAN relaxation, 128 runs (165 atoms): 108 to 736 s each on 16 vCPUs (AMD EPYC, Intel Xeon).", "HSE06 single point, 4 runs (165 atoms): 373 to 729 s each on 16 vCPUs (AMD EPYC, Intel Xeon)."]}